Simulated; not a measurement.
{"formula": "Ga4SbAs3", "space_group": "P-43m", "property": "barrier to an atom's migration", "of": {"atom": "As", "mechanism": "interstitial", "path": "the easiest"}, "method": {"name": "r²SCAN+rVV10 in a supercell, on paths from nudged elastic bands in the learned potential PET-MAD", "program": "The DFT code, with UPET 0.3.1 and ASE 3.30 for the paths", "known_error": "For insulators' own interstitials we have compared only four barriers with measurements, and plain r²SCAN was 0.2 to 0.4 eV too low for F in three fluorites, and 0.06 for Ag in AgBr."}, "notes": ["The barrier is the least energy, above the lowest form of one isolated interstitial, at which the hops that were found join into an endless path. The energy to make the interstitial, its binding to other defects, and zero-point motion are left out.", "The supercell has 64 atoms and repeats every 11.5 Å, with the crystal's lattice held. The supercell is neutral, but its interstitial may pass charge to the crystal's bands, and a real one may be charged.", "The potential's own values, the hops' lengths and the size corrections come from structures that the learned potential PET-MAD relaxed and DFT didn't. The potential was trained on r²SCAN.", "Each energy has its own size correction, for the strain between the defect and its periodic copies, which the potential finds in a cell of 256 atoms.", "For such a defect a potential can be much farther from DFT than for a simple ion in a salt.", "Fixed settings of the search for hops, unless a run says otherwise: BFGS relaxes the defect's forms to 0.015 eV/Å or for 150 steps, whichever comes first. A band starts with 5 to 9 images between its ends, and has springs of 1 eV/Å² and the improved tangent. FIRE moves it to 0.3 eV/Å or for 25 steps, and then, with its top image climbing and looser limits for the others, to 0.04 eV/Å or for 80 steps. A band that passes a resting place is split there. A top image that hasn't settled is then moved on its own, by BFGS. A hop is given up if its ends relax to other places, if over 0.12 eV/Å is left on its top image, or if an atom jumps over 2.2 Å between images. In a larger cell BFGS relaxes each form and saddle to 0.01 eV/Å or for 110 steps, with a saddle kept from moving along its band. Any band still running 120 minutes into the search is stopped, and so is any relaxation at 180 minutes.", "Fixed settings of DFT's correction of a hop: it takes up to 10 quasi-Newton steps, which start from the potential's force constants and move no atom over 0.2 Å. They end once the next is predicted to change the energy by under 0.02 eV, or 0.06 after the last that is allowed, and that change is added. A saddle whose first forces reach 0.15 eV/Å (rms) is also tested by a step off it, if any step is left.", "The values leave out spin–orbit coupling.", "The remaining notes are on the crystal's structure and ground state.", "The ground state's two gaps alone don't show whether spin–orbit coupling has inverted the bands.", "With spin–orbit coupling a gap in r²SCAN+rVV10 is usually too narrow, unless the bands are inverted, so it needn't be nearer the real one than the gap without."], "caution": "Some of these results are doubtful; see the notes after them.", "structure": {"cell": {"a": 5.764}, "sites": [["Ga", "4e", 0.2584, 0.2584, 0.2584], ["Sb", "1a", 0, 0, 0], ["As", "3c", 0, 0.5, 0.5]], "relaxed_in": "r²SCAN+rVV10", "starting_structure": "an ordered model of a disordered alloy, made by putting other elements into a structure from the Materials Project or the Crystallography Open Database and relaxing it with the learned potential PET-OMat"}, "values": {"barrier_eV": 0.62, "path_crosses_the_crystal": "in all three directions", "hops_calculated_in_DFT": [{"between": "form A and form C", "atoms_move_by_Å": [1.26, 1.26], "saddle_above_the_lowest_form_eV": 0.62}], "energy_above_the_lowest_form_eV": {"form A": 0.0, "form C": 0.59}, "neighbours_of_the_atom_that_moves_farthest": {"at_the_limiting_saddle": "3 Ga at 2.40 to 2.59 Å and 1 As at 2.45 Å", "nearest_other_atom_there": "Ga at 3.47 Å", "nearest_Ga_there_had_they_not_moved": "2.22 to 2.48 Å"}, "size_correction_in_the_barrier_eV": 0.03, "by_the_learned_potential_alone": {"barrier_eV": 0.74, "energies_along_the_limiting_hop_without_size_correction_eV": [0.01, 0.07, 0.16, 0.32, 0.56, 0.7, 0.64], "limiting_hop_bows_by_Å": 0.0}}, "ground_state": {"method": "r²SCAN+rVV10", "program": "dft", "energy_above_hull_meV_per_atom": 29, "magnetic_order": "none"}, "notes_on_the_results": {"notes": ["As the potential relaxes it, without DFT, the interstitial can rest in several forms. Form A is a pair of As atoms 2.32 Å apart, in place of one on a site of As. Form B, which is 0.34 eV higher, is at (0.04, 0.18, 0.43), with 1 Ga at 2.30 Å and 1 As at 2.35 Å. Form C, which is 0.64 eV higher, is at (0.36, 0.36, 0.48), with 1 Ga at 2.29 Å and 2 As at 2.44 Å.", "The path that was followed crosses the crystal along ⟨110⟩. With other hops, which only the potential followed here and puts no higher than the limiting one, a path crosses the crystal in all three directions.", "With the interstitial at rest the supercell has an empty level that is no higher than the top of the crystal's valence band, so the interstitial itself is probably charged.", "The supercell's net moment is 1.0 μB with the interstitial at rest, and 0.3 at the saddle. Each was started from one pattern of spins, and other states of the spins or orbitals, which weren't searched, could shift the barrier.", "On the potential's interstitial and saddle, r²SCAN+rVV10 found forces of 0.09 eV/Å (rms). Relaxing them in r²SCAN+rVV10 moved atoms by up to 0.19 Å. That took 1 step for the interstitial and 1 step for the saddle.", "Joining hops into one network in all three directions takes 0.62 eV, by a calculation that rests partly on structures which only the potential relaxed.", "In the supercell the potential has 0.70 eV for the saddle that limits its own easiest path, and on the same structures, with no atom moved, a second potential, PET-OMat, has 0.61 eV.", "The search follows a limited number of forms and hops, and can miss a lower path. Of 26 candidate hops, 10 were followed to a saddle, and 5 of those proved to be several hops in a row.", "The remaining notes are on the crystal's structure and ground state.", "In r²SCAN+rVV10, a gap as narrow as this crystal's is often half the real one, or less."]}, "run_times": {"this_property": ["The learned potential PET-MAD, relaxations and nudged elastic bands for an interstitial's hops (65 atoms, at least 10 paths, minima and saddles relaxed again with 257 atoms): 14 min on 16 vCPUs (Intel Xeon).", "The learned potential PET-MAD, finite-difference Hessian to precondition DFT's steps, 3 runs (65 atoms): 46 to 56 s each on 4 vCPUs (AMD EPYC), summing to 2.6 min.", "r²SCAN+rVV10 single point, 6 runs (65 atoms, 4 k-points, spin-polarised): 29 to 44 s each on 16 vCPUs (AMD EPYC), summing to 3.7 min.", "Together these used 4.8 vCPU-hours."]}}